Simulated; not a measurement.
{"formula": "Mn3RhS6", "space_group": "R-3", "property": "altermagnetism and spin splitting", "method": {"name": "r²SCAN", "program": "dft", "known_error": "Its classing of a given order agreed with a second analysis for all 137 antiferromagnets in our tests, so it is as sure as the calculated order and structure."}, "notes": ["The remaining notes are on the crystal's structure and ground state.", "Without a U, r²SCAN can turn an insulating sulfide or selenide with moments into a metal, as r²SCAN did GaV₄S₈ in our tests, though most such metals had no gap in HSE06 either.", "r²SCAN can give a metal moments that are too large, or that the real one lacks, and can choose the wrong order."], "caution": "The crystal's structure or ground state is in some doubt; see the notes after the results.", "structure": {"cell": {"a": 6.02, "c": 16.695}, "sites": [["Mn", "3a", 0, 0, 0], ["Mn", "6c", 0, 0, 0.3256], ["Rh", "3b", 0, 0, 0.5], ["S", "18f", -0.0129, 0.3363, 0.7473]], "relaxed_in": "r²SCAN", "starting_structure": "a calculated one from the Alexandria database"}, "values": {"is_altermagnet": false, "largest_spin_moment_within_a_sphere_μB": 3.8}, "ground_state": {"method": "r²SCAN", "program": "dft", "energy_above_hull_meV_per_atom": 85, "magnetic_order": "antiferromagnetic", "kind_of_order_is_decided_in_this_method": false}, "notes_on_the_results": {"notes": ["In the calculated order, spins are opposed in 2/3 of the Mn1–Mn2 pairs at 3.48 Å and in 2/3 of the Mn2–Mn2 pairs at 3.48 Å. An element's sites are numbered as they come in the structure. The real crystal's pattern can be another.", "It isn't an altermagnet, since a translation takes one spin's atoms to the other's, which makes the two spins' bands the same at every k-point. None of the orders that were searched is one.", "The remaining notes are on the crystal's structure and ground state.", "The magnetic order is undecided, since the lowest states are too close to rank with confidence.", "In its magnetic order, a distortion strains the crystal by up to 1.5%, which is averaged out in the structure that is given."]}}